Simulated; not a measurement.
{"formula": "RhInBi", "space_group": "F-43m", "property": "plasma frequency and Fermi velocity", "method": {"name": "r²SCAN", "program": "The DFT code and BoltzTraP2 26.3.1", "known_error": "In our tests on 28 metals, its plasma frequencies missed the measured ones by 13% in the median and were mostly too high, most of all in the magnets Fe and FeSn, at 1.7 and 2.6 times the measured."}, "notes": ["BoltzTraP2 interpolated the bands from 104 irreducible k-points. The sums over the Fermi surface are at 300 K, without spin–orbit coupling. The plasma frequency is Drude's, unscreened. All electrons are taken to have one mean free path λ, which isn't calculated. Correlations that make electrons heavier are left out."], "structure": {"cell": {"a": 6.491}, "sites": [["Rh", "4a", 0, 0, 0], ["In", "4c", 0.25, 0.25, 0.25], ["Bi", "4d", 0.75, 0.75, 0.75]], "relaxed_in": "r²SCAN", "starting_structure": "a calculated one from the Alexandria database"}, "values": {"plasma_frequency_eV": 5.63, "rms_fermi_velocity_1e5_m_per_s": 8.2, "resistivity_times_mean_free_path_1e-16_ohm_m2": 13.1}, "ground_state": {"method": "r²SCAN", "program": "dft", "energy_above_hull_meV_per_atom": 82, "magnetic_order": "none"}, "notes_on_the_results": {"notes": ["On their own k-mesh, these sums have 0.41 states per eV and atom at the Fermi level."]}, "run_times": {"this_property": ["r²SCAN single point with band energies, 3 runs (3 atoms, 9×9×9 k-mesh): from 7 s (bands at 47 k-points) to 16 s (bands at 320 k-points) on 4 vCPUs (AMD EPYC), summing to 31 s.", "BoltzTraP2, band interpolation and Boltzmann transport, 2 runs (3 atoms, 3 bands): 8 s (47 irreducible k-points) and 8 s (104 irreducible k-points) on 4 vCPUs (Intel Xeon).", "Together these used 3.1 vCPU-minutes."]}}